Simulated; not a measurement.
{"formula": "La2NCl3", "space_group": "Ibam", "property": "Seebeck coefficient against doping and temperature", "of": {"carriers": "holes"}, "method": {"name": "Boltzmann equation at a constant relaxation time, on r²SCAN's bands with spin–orbit coupling", "program": "The DFT code and BoltzTraP2 26.3.1", "known_error": "In our only tests with gaps over 1 eV in r²SCAN, on three oxides and TiCoSb, whose gaps reach 2.2 eV, it fell short of all 14 measured coefficients, typically by a third."}, "notes": ["BoltzTraP2 interpolated the bands from 96 k-points that symmetry leaves distinct, and misses further points near the edges by about 2 meV.", "Each mass is that of one parabolic band with as many holes and the same conductivity or Seebeck coefficient.", "The values without an axis are for grains of all orientations side by side.", "While one sign of carrier conducts, the coefficient depends on how the relaxation time changes with energy, and not on its length. The second set of values has scattering in proportion to the density of states, which in doped crystals missed measurements by more, nearly always falling short, and sometimes had the wrong sign.", "Doping only moves the Fermi level in the static crystal's bands, which is crude at 10²¹ per cm³. Phonon drag and polarons are left out, and whether the crystal can be so doped or so heated isn't calculated.", "The remaining notes are on the crystal's structure and ground state.", "The gap of a halide in r²SCAN is typically 25 to 35% too narrow, by our tests."], "caution": "Some of these results are doubtful; see the notes after them.", "structure": {"cell": {"a": 6.946, "b": 13.829, "c": 6.171}, "sites": [["La", "8j", 0.177, 0.0937, 0], ["N", "4a", 0, 0, 0.25], ["Cl", "4b", 0.5, 0, 0.25], ["Cl", "8j", 0.1886, 0.8031, 0]], "relaxed_in": "r²SCAN", "starting_structure": "a calculated one from the Materials Project"}, "values": {"net_doping_per_cm3": [1e+18, 1e+19, 1e+20, 1e+21], "seebeck_coefficient_microvolt_per_K": {"300 K": [597, 401, 218, 102], "600 K": [746, 548, 353, 179], "900 K": [810, 611, 414, 223]}, "seebeck_coefficient_with_scattering_by_density_of_states_microvolt_per_K": {"300 K": [515, 319, 133, -22], "600 K": [642, 444, 248, 68], "900 K": [715, 516, 319, 130]}, "seebeck_coefficient_by_axis_microvolt_per_K": {"a": {"300 K": [586, 389, 206, 92], "600 K": [731, 533, 338, 165], "900 K": [792, 594, 397, 206]}, "b": {"300 K": [600, 402, 216, 81], "600 K": [737, 539, 344, 170], "900 K": [806, 608, 410, 222]}, "c": {"300 K": [615, 420, 247, 154], "600 K": [783, 585, 390, 210], "900 K": [834, 635, 437, 243]}}, "conductivity_over_relaxation_time_1e18_per_ohm_m_s": {"300 K": [0.012, 0.12, 1.1, 6.2], "600 K": [0.0055, 0.055, 0.53, 4.2], "900 K": [0.0035, 0.035, 0.35, 3.1]}, "conductivity_over_relaxation_time_by_axis_1e18_per_ohm_m_s": {"a": {"300 K": [0.014, 0.13, 1.2, 6.0], "600 K": [0.0055, 0.055, 0.53, 4.0], "900 K": [0.0033, 0.033, 0.32, 2.8]}, "b": {"300 K": [0.016, 0.16, 1.5, 8.1], "600 K": [0.0071, 0.071, 0.68, 5.2], "900 K": [0.0044, 0.044, 0.43, 3.8]}, "c": {"300 K": [0.0066, 0.065, 0.6, 4.6], "600 K": [0.004, 0.04, 0.39, 3.5], "900 K": [0.0029, 0.029, 0.29, 2.7]}}, "fermi_level_below_the_valence_band_top_eV": {"300 K": [-0.11, -0.05, 0.01, 0.1], "600 K": [-0.32, -0.2, -0.08, 0.05], "900 K": [-0.56, -0.38, -0.2, -0.01]}, "conductivity_mass_in_electron_masses": {"300 K": [2.3, 2.3, 2.5, 4.5], "600 K": [5.1, 5.1, 5.3, 6.7], "900 K": [8.0, 8.0, 8.1, 9.2]}, "seebeck_mass_in_electron_masses": {"300 K": [2.2, 2.3, 2.4, 3.7], "600 K": [3.5, 3.5, 3.6, 4.0], "900 K": [3.9, 3.9, 3.9, 3.9]}, "highest_power_factor_over_relaxation_time_1e10_W_per_m_K2_s": {"300 K": 6.6, "600 K": 14, "900 K": 15}, "doping_at_that_power_factor_per_cm3": {"300 K": 8e+20, "600 K": 1e+21, "900 K": 1e+21}, "seebeck_coefficient_at_that_power_factor_microvolt_per_K": {"300 K": 111, "600 K": 179, "900 K": 223}, "gap_of_these_bands_eV": 3.76}, "ground_state": {"method": "r²SCAN", "program": "dft", "energy_above_hull_meV_per_atom": 0, "magnetic_order": "none"}, "notes_on_the_results": {"notes": ["The bands have a gap of 3.76 eV, against a gap of 3.77 eV without spin–orbit coupling. r²SCAN puts empty f bands too low and filled ones too high, so these results would be unreliable if the narrow f bands of La lay near a band edge, which this calculation doesn't tell.", "Within 0.3 eV of their top, the valence bands have maxima at Γ (one valley), at the zone-boundary point k = (0.5, 0.5, 0) (one valley, 0.11 eV lower), at a point near k = (0.24, 0.01, 0) (2 valleys, 0.15 eV lower), at a point near k = (0, 0.01, 0.51) (2 valleys, 0.16 eV lower) and further off at other points. Here k is in the reciprocal axes of the conventional cell. Valleys with a barrier of under 15 meV between them count as one.", "The highest power factor is sought among the dopings of 10¹⁷ to 10²¹ per cm³ that give the coefficient the carriers' own sign, and leave the Fermi level within 0.5 eV of the gap. At 600 and 900 K it is still rising at one of those limits.", "The remaining notes are on the crystal's structure and ground state.", "Learned potentials relaxed some other structures of this formula and put them higher, and DFT didn't calculate them, so one may still be lower."]}, "run_times": {"this_property": ["r²SCAN+SOC single point with band energies, 3 runs (12 atoms, 32 k-points): from 16 s (bands at 14 k-points) to 39 s (bands at 80 k-points) on 16 vCPUs (Intel Xeon), summing to 80 s.", "BoltzTraP2, band interpolation and Boltzmann transport (12 atoms, 19 bands, 96 irreducible k-points): 7 s on 4 vCPUs (Intel Xeon).", "BoltzTraP2, band interpolation and search for valleys (12 atoms, 19 bands, 96 irreducible k-points): 2 s on 4 vCPUs (Intel Xeon).", "Together these used 22 vCPU-minutes."]}}